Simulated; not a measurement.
{"formula": "Mn2ZrS4", "space_group": "P4_122", "property": "band gap", "method": {"name": "HSE06, without phonons or spin–orbit coupling", "program": "dft", "known_error": "In our tests on eight chalcogenides of divalent manganese, HSE06 missed the measured gap by 0.3 eV on average, and was about 1 eV too narrow in the one oxide."}, "notes": ["The least direct gap is taken within one spin.", "HSE06 can hold up moments and open a false gap in a compound that is really a metal, as many with one d electron or a mixed valence are.", "The remaining notes are on the crystal's structure and ground state.", "r²SCAN can choose the wrong magnetic order, or give one to a crystal that really has none."], "values": {"band_gap_eV": 1.18, "gap_type": "between opposite spins", "valence_top_at": "Γ", "conduction_bottom_at": "Γ", "least_direct_gap_eV": 1.48, "least_direct_gap_at": "Γ"}, "structure": {"cell": {"a": 7.469, "c": 10.508}, "sites": [["Mn", "4a", 0, 0.2458, 0], ["Mn", "4c", 0.2497, 0.2497, 0.375], ["Zr", "4b", 0.5, 0.2336, 0], ["S", "8d", 0.0104, 0.2484, 0.7558], ["S", "8d", 0.2534, 0.4857, 0.9942]], "relaxed_in": "r²SCAN", "starting_structure": "a calculated one from the Alexandria database"}, "ground_state": {"method": "r²SCAN", "program": "dft", "energy_above_hull_meV_per_atom": 21, "band_gap_eV": 0.36, "magnetic_order": "ferrimagnetic"}, "notes_on_the_results": {"notes": ["The valence top is in the spin of the positive moments, and the conduction bottom in the other."]}, "run_times": {"this_property": ["HSE06 single point with band energies (28 atoms, 18 k-points, bands at 4 k-points, spin-polarised): 75 s on 32 vCPUs (AMD EPYC)."]}}